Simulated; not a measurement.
{"formula": "YRhTeO6", "space_group": "P-31c", "property": "band gap", "method": {"name": "HSE06, without phonons or spin–orbit coupling, but for the values that name the coupling", "program": "dft"}, "notes": ["If this gap lies between the filled and the empty d levels of Rh, excitations within that shell can absorb light far below it.", "HSE06's band edges were sought on its k-mesh, at points where the ground state's bands lie at or near their edges, and where its own levels pointed to a narrower gap. So a place that symmetry doesn't fix is usually taken from those bands, and is only rough.", "The change that spin–orbit coupling makes to the gap is from HSE06 made self-consistent with it.", "Coordinates of k are in the reciprocal axes of the conventional cell."], "values": {"band_gap_eV": 4.08, "gap_type": "indirect", "valence_top_at": "near k = (0.5, 0, 0.3)", "conduction_bottom_at": "Γ", "least_direct_gap_eV": 4.2, "least_direct_gap_at": "near k = (0.58, −0.21, 0.4)", "band_gap_with_spin_orbit_eV": 4.06, "least_direct_gap_with_spin_orbit_eV": 4.17}, "structure": {"cell": {"a": 5.188, "c": 9.68}, "sites": [["Y", "2b", 0, 0, 0], ["Rh", "2c", "1/3", "2/3", 0.25], ["Te", "2d", "2/3", "1/3", 0.25], ["O", "12i", 0.0137, 0.3637, 0.6392]], "relaxed_in": "r²SCAN", "starting_structure": "a guess, made by putting other elements into another crystal's structure, and relaxing or resizing it with learned potentials"}, "ground_state": {"method": "r²SCAN", "program": "dft", "energy_above_hull_meV_per_atom": 0, "band_gap_eV": 2.6, "band_gap_with_spin_orbit_eV": 2.58, "magnetic_order": "none"}, "notes_on_the_results": {"on_the_method": {"known_error": "In our tests on 13 compounds of Ru, Rh or Os without moments, to which it gave under 2.3 eV, HSE06's gap was always wider than the measured one, by 0.35 eV on average."}}, "run_times": {"this_property": ["HSE06 single point with band energies, 2 runs (18 atoms): 23 s (32 k-points, bands at 2 k-points) and 35 s (48 k-points, bands at 6 k-points) on 16 vCPUs (AMD EPYC).", "HSE06+SOC single point with band energies (18 atoms, 32 k-points, bands at 2 k-points): 1.7 min on 32 vCPUs (AMD EPYC).", "Together these used 71 vCPU-minutes."]}}